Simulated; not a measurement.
{"formula": "TiAuZn", "space_group": "P-62m", "property": "relaxed structure and formation energy", "method": {"name": "r²SCAN", "program": "our DFT code", "known_error": "On alloys and other crystals with few anions or none in our tests, it missed measured formation enthalpies by 0.05 eV per atom and volumes by 1.5% on average. Its competing phases and elements may have used any of our builds. Put on one zero, their energies agreed within 0.13 meV per atom in nine of ten, but about one magnetic run in fifty ended in another state."}, "notes": ["A learned potential took the relaxation's first steps, and DFT finished it. No distortion of lower symmetry was looked for, except any that an order of spins or orbitals brings, so the crystal may be unstable against one.", "The values with spin–orbit coupling rest on a further run, with no atom moved and the spins started along c. All the others leave it out. In our tests on six compounds, our DFT code and VASP differed by 0.01 eV per atom on average in the coupling's effect on the formation energy.", "The hull is built from a list of measured and predicted phases of these elements, in the same method. Most of those were relaxed by a learned potential and then loosely by DFT, which in a few left the potential's cell as it was.", "In our tests the cohesive energies of 22 transition metals missed by 0.4 eV per atom on average, and a compound carries its elements' errors in proportion.", "The states at the Fermi level are averaged over about 0.1 eV.", "A label such as Au1 counts that element's sites, in the structure's order.", "The formation energy is relative to ω-Ti (lower in r²SCAN than its usual form), fcc Au and hcp Zn.", "r²SCAN can give a metal moments that are too large, or that the real one lacks, and can choose the wrong order."], "caution": "Some of these results are doubtful; see the notes after them.", "values": {"formation_energy_eV_per_atom": -0.388, "energy_above_hull_meV_per_atom": 13, "cohesive_energy_eV_per_atom": 3.58, "band_gap_eV": 0.0, "states_at_fermi_level_per_eV_per_atom": 0.35, "unenhanced_sommerfeld_coefficient_mJ_per_K2_per_mol_of_atoms": 0.82, "density_g_per_cm3": 10.68, "volume_Å3_per_atom": 16.07, "magnetic_order": "ferrimagnetic", "kind_of_order_is_decided_in_this_method": false, "net_moment_μB_per_formula_unit": 0.22, "formation_energy_with_spin_orbit_eV_per_atom": -0.42, "band_gap_with_spin_orbit_eV": 0.0, "states_at_fermi_level_with_spin_orbit_per_eV_per_atom": 0.34, "dimensions_of_bonding": 3, "is_polar": false, "nearest_neighbours_Å": {"Au–Zn": 2.64, "Ti–Au": 2.78}, "neighbours": {"Ti": "5 Au at 2.78 Å, 6 Zn (2 at 2.90 and 4 at 2.95 Å) and 2 Ti at 3.03 Å", "Au1": "6 Zn at 2.64 Å, 3 Ti at 2.78 Å and 2 Au at 3.03 Å", "Au2": "3 Zn at 2.64 Å, 6 Ti at 2.78 Å and 2 Au at 3.03 Å", "Zn": "4 Au at 2.64 Å, 6 Ti (2 at 2.90 and 4 at 2.95 Å) and 2 Zn at 3.03 Å [anticuboctahedron]"}, "lowest_mixture_of_other_formulas": [{"formula": "TiZn2", "space_group": "P6_3/mmc", "share_of_atoms": 0.5, "formation_energy_eV_per_atom": -0.29, "structure_is_from": "the Materials Project"}, {"formula": "TiAu2", "space_group": "Cmcm", "share_of_atoms": 0.5, "formation_energy_eV_per_atom": -0.489, "structure_is_from": "our own calculations"}], "energy_above_that_mixture_meV_per_atom": 2}, "structure": {"cell": {"a": 7.423, "c": 3.031}, "sites": [["Ti", "3f", 0.3751, 0, 0], ["Au", "1a", 0, 0, 0], ["Au", "2d", "1/3", "2/3", 0.5], ["Zn", "3g", 0.7083, 0, 0.5]], "relaxed_in": "r²SCAN", "before_relaxation": {"source": "a calculated one, made by putting other elements into a structure from the Materials Project or the Crystallography Open Database and relaxing it with the learned potential PET-OMat", "space_group": "P-62m", "cell": {"a": 7.484, "c": 3.041}, "sites": [["Ti", "3f", 0.3752, 0, 0], ["Au", "1a", 0, 0, 0], ["Au", "2d", "1/3", "2/3", 0.5], ["Zn", "3g", 0.7073, 0, 0.5]]}}, "notes_on_the_results": {"notes": ["The crystal lies 13 meV per atom above another structure of this formula, one built by analogy with a form of CeAuZn, in space group P6_3/mmc. That structure has a formation energy of −0.401 eV per atom and 15.8 Å³ per atom, and is listed with 6 atoms in its primitive cell. On its own mesh of k-points, that structure's gap is zero in r²SCAN.", "The magnetic order is undecided, since most of the net moment is that of Ti spins, alone or in chains or layers, on which the other spins' couplings largely cancel, and no order was obtained that differs only in that these alternate."]}, "run_times": {"relaxation_and_ground_state": ["The learned potential PET-MAD, first guess at the structure, which DFT may not use (9 atoms): 18 s on 4 vCPUs (Intel Xeon).", "Our DFT code, r²SCAN single point, 9 runs (9 atoms): from 12 s (351 k-points, light settings) to 49 s (768 k-points, spin-polarised) on 4 vCPUs (AMD EPYC), summing to 4.2 min.", "Our DFT code, r²SCAN single point, 4 runs (spin-polarised): from 30 s (9 atoms, 768 k-points) to 86 s (18 atoms, 384 k-points) on 16 vCPUs (AMD EPYC), summing to 3.1 min.", "Our DFT code, r²SCAN relaxation, 4 runs (spin-polarised): from 15 s (9 atoms, 300 k-points, 6 steps) to 85 s (18 atoms, 384 k-points, 4 steps) on 16 vCPUs (AMD EPYC), summing to 2.5 min.", "Our DFT code, r²SCAN single point, 4 runs (18 atoms, spin-polarised, light settings): from 2.3 min (189 k-points) to 14 min (324 k-points) on 16 vCPUs (AMD EPYC), summing to 34 min.", "Our DFT code, r²SCAN single point with band energies (9 atoms, 768 k-points, bands at 328 k-points, spin-polarised): 50 s on 16 vCPUs (AMD EPYC).", "Our DFT code, r²SCAN single point with density of states (9 atoms, 160 k-points, 1,280-point k-mesh for the density of states, spin-polarised): 22 s on 16 vCPUs (AMD EPYC).", "Our DFT code, r²SCAN+SOC single point with density of states (9 atoms, 160 k-points, 1,280-point k-mesh for the density of states): 78 s on 16 vCPUs (AMD EPYC).", "Together these used 12 vCPU-hours."]}}